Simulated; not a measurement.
{"formula": "BaMg2InSi", "space_group": "I4mm", "property": "electric field gradients and quadrupole couplings", "method": {"name": "r²SCAN", "program": "dft", "known_error": "In our tests on 74 crystals, 83 quadrupole couplings of various elements lay typically 10% from the measured ones, and within 25% four times in five, though small ones can be far off."}, "notes": ["The gradients are for atoms at rest. Vzz is the tensor's principal value of largest size. A coupling is the size of eQVzz/h, for the isotope's tabulated quadrupole moment Q (Stone, IAEA, INDC(NDS)-0833, 2021).", "Spin–orbit coupling is left out, which can move the gradients at and beside In. In our tests it moved some heavy elements' by next to nothing, and Bi's in Bi₂Se₃ by over half."], "caution": "Some of these results are doubtful; see the notes after them.", "values": {"sites": {"Ba": {"Vzz_1e21_V_per_m2": 5.35, "asymmetry": 0.0, "isotope": "137Ba", "quadrupole_coupling_size_MHz": 30.5, "highest_NQR_line_MHz": 15.3}, "Mg": {"Vzz_1e21_V_per_m2": 0.69, "asymmetry": 0.96, "isotope": "25Mg", "quadrupole_coupling_size_MHz": 3.32, "highest_NQR_line_MHz": 0.884}, "In": {"Vzz_1e21_V_per_m2": -0.55, "asymmetry": 0.0, "Vzz_axis": "along c (towards a neighbouring Si)", "isotope": "115In", "quadrupole_coupling_size_MHz": 10.3, "highest_NQR_line_MHz": 1.72}, "Si": {"Vzz_1e21_V_per_m2": 2.45, "asymmetry": 0.0}}}, "structure": {"cell": {"a": 4.708, "c": 12.08}, "sites": [["Ba", "2a", 0, 0, 0], ["Mg", "4b", 0, 0.5, 0.236], ["In", "2a", 0, 0, 0.3838], ["Si", "2a", 0, 0, 0.6089]], "relaxed_in": "r²SCAN", "starting_structure": "a calculated one from the Open Quantum Materials Database"}, "ground_state": {"method": "r²SCAN", "program": "dft", "energy_above_hull_meV_per_atom": 11, "magnetic_order": "none"}, "notes_on_the_results": {"notes": ["By Löwdin's projections, In's p orbital along the axis of Vzz holds 0.91 electrons, and the two across it 1.01 each on average. These counts move charge from anions to cations, so they compare only between sites with like neighbours, and to about 0.03 electron. In our tests an imbalance of under 0.2 electron followed the gradient poorly.", "At Ba, Mg and Si, a coarser mesh of k-points may change the gradient by up to a quarter, or by 0.04 × 10²¹ V/m² where it is small.", "Where the asymmetry is near 1, Vzz's sign and axis say little."]}, "run_times": {"this_property": ["r²SCAN single point with electric field gradients, 2 runs (5 atoms): 19 s (1,600 k-points) and 26 s (3,087 k-points) on 4 vCPUs (AMD EPYC).", "r²SCAN single point (5 atoms, 800 k-points): 15 s on 4 vCPUs (AMD EPYC).", "Together these used 4.0 vCPU-minutes."]}}